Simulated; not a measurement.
{"formula": "Nb2CoPt", "space_group": "P4/mmm", "property": "magnetocrystalline anisotropy and orbital moments", "method": {"name": "r²SCAN with spin–orbit coupling, in the projected form, by second variation, summed by tetrahedra", "program": "dft", "known_error": "On 20 ferromagnetic metals in our tests, given their measured structures and orders, it had the measured easy direction for 16 and the anisotropy constant within a factor of two for 10, but another order can reverse its sign. r²SCAN has no unique form for spins that can tilt. On 60 random magnets with small cells, in the DFT code but with smearing, older PAW data and coarser k-meshes, the spin–orbit part in its multicollinear form, which we trust less, differed from the projected form's by a median of 21%, and had the other sign for 6. In the projected form, second variation came within 10% of self-consistent runs for 56 of the 58 of those that had both."}, "notes": ["In the calculated order, spins are opposed in all of the Co–Co pairs at 3.91 Å and in none at 3.97 Å. The real crystal's pattern can be another.", "With so heavy an element, second variation can be a third off a self-consistent result.", "The anisotropy is for 0 K, and includes the dipolar energy. We haven't tested the orbital moments against measurements.", "The remaining notes are on the crystal's structure and ground state.", "r²SCAN puts the magnetic metals Cr, Fe and Co too low in energy beside many of their compounds, so one that has been made can seem unstable, most of all where that element is among its competing phases.", "r²SCAN can give a metal moments that are too large, or that the real one lacks, and can choose the wrong order."], "values": {"anisotropy_constant_MJ_per_m3": -1.46, "anisotropy_energy_meV_per_magnetic_atom": -0.56, "easy_plane_at_right_angles_to": "c", "direction_is_clear_of_the_k_point_error": true, "orbital_moments_μB": {"spins along c": {"Co": 0.047, "Pt": 0.019}, "spins along a": {"Co": 0.056, "Pt": 0.011}}}, "structure": {"cell": {"a": 3.966, "c": 3.914}, "sites": [["Nb", "2e", 0, 0.5, 0.5], ["Co", "1a", 0, 0, 0], ["Pt", "1c", 0.5, 0.5, 0]], "relaxed_in": "r²SCAN", "starting_structure": "a calculated one from the Alexandria database"}, "ground_state": {"method": "r²SCAN", "program": "dft", "energy_above_hull_meV_per_atom": 56, "magnetic_order": "antiferromagnetic"}, "notes_on_the_results": {"notes": ["Spin–orbit coupling is added to the collinear state by second variation. In r²SCAN the spin moments within atomic spheres are Co ±1.45, Pt ±0.07 μB.", "The spins lie in the plane at right angles to c. Along c they cost 0.56 meV per magnetic atom more, so K = −1.46 MJ/m³, to within about 0.08 from the k-points and how they are summed.", "In meV per magnetic atom, the energy along a less that along c is made of −0.57 from spin–orbit coupling in second variation with smearing, +0.01 from removing the smearing and −0.01 from the dipolar fields between the atoms (without a sample's shape). Half the change in each element's spin–orbit energy is Nb −0.04, Co +0.12, Pt −0.52. That splits what two elements cause together equally between them, and would add up to the first part if second order were exact.", "Orbital moments are means over a site's atoms, projected on orthogonalised (Löwdin) atomic orbitals, in second variation, and positive where parallel to the atom's spin.", "The dipolar part is summed over the spin density of the run without spin–orbit coupling. It leaves out each atom's field on itself, taking an atom to be all the points that lie nearest to it.", "In its projected form, r²SCAN sees the spin density only along the direction that is being tested, so a tilt of the spins away from that direction has no exchange field.", "The finest k-mesh has 3,456 points. The directions' energies are summed on it by tetrahedra, which have no smearing but converge more slowly with the k-mesh. The density, the spin and orbital moments and the elements' shares have a Gaussian smearing of 0.1 eV. The PAW data and the cutoff, of 627 eV, are the defaults of the DFT code."]}, "run_times": {"this_property": ["r²SCAN single point (8 atoms, 432 k-points, spin-polarised): 29 s on 4 vCPUs (Intel Xeon).", "NumPy and SciPy, dipolar sum over the spin density: 4 s on 4 vCPUs (Intel Xeon).", "r²SCAN single point with force-theorem magnetic anisotropy, continued from the converged state (8 atoms, 432 k-points, 3,456-point k-mesh for the non-self-consistent bands, spin-polarised): 4.5 min on 4 vCPUs (Intel Xeon).", "Together these used 20 vCPU-minutes."]}}